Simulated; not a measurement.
{"formula": "Sr3Bi2O", "space_group": "Cmcm", "property": "surface energy and work function", "of": {"face": "(0 1 0)", "termination": "Sr, with Bi at 0.61 Å beneath it as cut"}, "method": {"name": "r²SCAN+rVV10 on a slab", "program": "dft", "known_error": "In our r²SCAN tests, work functions were 0.2 eV too low on average and up to 0.7 (37 faces of 16 crystals), and five elements' mean surface energies within 21% of measurement; compounds' are untested."}, "notes": ["The surface stress is rough: in our test on one face of a metal, it went from 0.8 to 1.9 N/m with the mesh and the thickness.", "The cut breaks 14.0 Sr–Bi (3.51 Å) bonds per nm², for the two new faces together.", "The slab is bare and stoichiometric. A learned potential (PET-OMat) chose its cut and starting positions, from which r²SCAN+rVV10 relaxed it. A reconstruction may have been missed, and no other thickness was tried.", "The values leave out spin–orbit coupling."], "caution": "Some of these results are doubtful; see the notes after them.", "structure": {"cell": {"a": 3.886, "b": 25.667, "c": 7.347}, "sites": [["Sr", "4c", 0, 0.2049, 0.25], ["Sr", "8f", 0, 0.4056, 0.5003], ["Bi", "4c", 0, 0.002, 0.25], ["Bi", "4c", 0, 0.8188, 0.25], ["O", "4c", 0, 0.649, 0.25]], "relaxed_in": "r²SCAN+rVV10", "starting_structure": "a calculated one from the Alexandria database", "slab": {"atoms": 12, "thickness_A": 12.8, "surface_cell": {"a": 3.89, "b": 7.35, "gamma": 90.0}}}, "values": {"surface_energy_J_per_m2": 0.72, "work_function_eV": 2.76, "tensile_surface_stress_averaged_over_directions_N_per_m": 0.3, "outer_atoms_move_out_from_slab_middle_A": {"Sr": -0.18}}, "ground_state": {"method": "r²SCAN+rVV10", "program": "dft", "energy_above_hull_meV_per_atom": 42, "magnetic_order": "none"}, "notes_on_the_results": {"notes": ["The final run, on a finer mesh than the relaxation's, leaves forces of up to 0.09 eV/Å, so the moves are rough.", "The remaining notes are on the crystal's structure and ground state.", "Spin–orbit coupling takes the ground state's density of states at the Fermi level from 0.15 to 0.18 per eV per atom."]}, "run_times": {"this_property": ["The learned potential PET-OMat, first guess at the structure, which DFT may not use (12 atoms): 12 s on 4 vCPUs (AMD EPYC).", "The learned potential PET-OMat, screening and relaxations of candidate slabs, 4 runs (at most 112 atoms): from 26 s (1 face) to 4.3 min (14 faces) on 16 vCPUs (AMD EPYC), summing to 6.9 min.", "r²SCAN+rVV10 relaxation in a fixed cell, 3 runs (cell with vacuum): from 42 s (24 atoms, 30 k-points, 7 steps) to 72 s (24 atoms, 30 k-points, 5 steps) on 16 vCPUs, summing to 3.0 min.", "r²SCAN+rVV10 relaxation in a fixed cell (12 atoms, 50 k-points, cell with vacuum, 4 steps): 30 s on 4 vCPUs (Intel Xeon 6975P-C).", "r²SCAN+rVV10 single point, 3 runs: from 23 s (12 atoms, 672 k-points) to 78 s (48 atoms, 32 k-points, cell with vacuum) on 16 vCPUs, summing to 2.9 min.", "r²SCAN+rVV10 single point, 4 runs: from 41 s (12 atoms, 112 k-points, cell with vacuum) to 2.9 min (12 atoms, 616 k-points) on 4 vCPUs, summing to 7.3 min.", "Together these used 3.9 vCPU-hours.", "These runs were for 4 cuts of its faces together."]}}